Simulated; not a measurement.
{"formula": "CsMg4SbAs2", "space_group": "P4/mmm", "property": "orbital make-up of the electronic states", "method": {"name": "r²SCAN+rVV10, with Löwdin's projections of the states", "program": "our DFT code", "known_error": "In our tests on 61 crystals, our DFT code and VASP agreed within 0.05 eV on a centre and 1 point on a share nine times in ten, but another choice of orbitals often changes a share by 10 to 60% of itself, and typically moves a centre by 0.1 eV, or by 0.3 for an early metal's d and 0.7 for a metal's p."}, "notes": ["Our DFT code projects the states on free atoms' orbitals, made orthogonal by Löwdin's method, and our own script averages over energy, so counts and shares are approximate.", "A shell's centre is the mean energy of the middle 80% of its filled states, over all its element's atoms, and its marks are the means around their 10% and 90% points. Its count includes its share of the bonds, so a formally empty shell has one too.", "Energies are from the valence-band top, and states are counted down to −17 eV. A shell may have gaps between its marks, so its centre is a mean and needn't be a level. Weight in a distant band can pull a mark far out, and the centre too.", "The shares of the highest filled and the lowest empty state are means over any states that are degenerate with them. Those within 0.3 eV can differ, since a flatter band nearby can outweigh that state.", "The empty d shell of Cs isn't projected on, so the other atoms' shares take in part of that weight.", "These states are calculated without spin–orbit coupling, which would split Cs 5p and Sb 5p.", "The remaining notes are on the crystal's structure and ground state.", "The gap in r²SCAN+rVV10 is typically 20 to 30% too narrow, by our tests."], "caution": "Some of these results are doubtful; see the notes after them.", "structure": {"cell": {"a": 4.544, "c": 10.981}, "sites": [["Cs", "1a", 0, 0, 0], ["Mg", "4i", 0, 0.5, 0.3319], ["Sb", "1b", 0, 0, 0.5], ["As", "2h", 0.5, 0.5, 0.2117]], "relaxed_in": "r²SCAN+rVV10", "starting_structure": "a calculated one from the Open Quantum Materials Database"}, "values": {"filled_shells": {"Cs 5p": {"electrons_per_atom": 6.0, "centre_eV": -8.59, "lower_mark_eV": -8.9, "upper_mark_eV": -8.4}, "Sb 5s": {"electrons_per_atom": 1.8, "centre_eV": -9.17, "lower_mark_eV": -9.6, "upper_mark_eV": -6.3}, "Sb 5p": {"electrons_per_atom": 5.0, "centre_eV": -2.32, "lower_mark_eV": -3.9, "upper_mark_eV": -0.5}, "As 4s": {"electrons_per_atom": 1.8, "centre_eV": -9.64, "lower_mark_eV": -10.1, "upper_mark_eV": -7.0}, "As 4p": {"electrons_per_atom": 4.9, "centre_eV": -1.33, "lower_mark_eV": -3.0, "upper_mark_eV": -0.4}}, "shares_within_0.3_eV_of_the_valence_band_top_percent": {"As 4p": 68, "Sb 5p": 27, "the rest": 5}, "shares_within_0.3_eV_of_the_conduction_band_bottom_percent": {"As 4s": 3, "As 4p": 3, "Sb 5s": 2, "the rest": 92}, "shares_of_the_highest_filled_state_percent": {"As 4p": 78, "Sb 5p": 18, "the rest": 5}, "shares_of_the_lowest_empty_state_percent": {"Sb 5s": 2, "the rest": 98}}, "ground_state": {"method": "r²SCAN+rVV10", "program": "our DFT code", "energy_above_hull_meV_per_atom": 31, "magnetic_order": "none"}, "notes_on_the_results": {"notes": ["The highest energy at which Cs 5p holds most of the states is −8.37 eV, and the next band begins 4.15 eV above that.", "The rest of the states lies in shells that aren't named, such as most elements' outer s, or in no orbital, as between the atoms. At the conduction-band bottom it is so large that the named shells are a poor description. Most metals' empty p shells aren't projected on, so their neighbours' counts and shares take in part of that weight."]}, "run_times": {"this_property": ["Our DFT code, r²SCAN+rVV10 single point with density of states (8 atoms, 108 k-points, 720-point k-mesh for the density of states): 12 s on 16 vCPUs (Intel Xeon)."]}}